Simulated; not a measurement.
{"material": "amorphous C₅₆Si₄₄ at 2.352 g/cm³", "nominal_atomic_percent": {"C": 56.0, "Si": 44.0}, "how_its_cells_were_made": "Learned potentials (NEPs) cooled 6 melts of about 100 atoms (starting temperature 3400 to 3600 K) at 7.6 to 130 K/ps, at the stated density. Of several coolings of each, the amorphous one of lowest energy was annealed by the learned potential PET-MAD. The amorphous ones were 6 from the NEP fitted to PBEsol. VASP, in r²SCAN+rVV10 without spin, then relaxed each glass's atoms at 0 K. Springs hindered gas molecules from forming while it was hot. The density is an input. So fast a quench leaves far more dangling bonds than a real film has, and the composition may really crystallise or unmix.", "cell": "Number 6 of 6. One cell's values scatter about the glass's.", "atoms_in_the_cell": {"C": 56, "Si": 44}, "structure": {"method": "A learned potential's quench, last relaxed in r²SCAN+rVV10 by our DFT code.", "cubic_cell_side_angstrom": 11.045, "positions_angstrom": {"C": [[7.9, 1.14, 2.62], [10.37, 2.81, 6.2], [9.79, 8.09, 6.68], [5.5, 3.03, 2.86], [0.72, 9.73, 1.14], [1.14, 2.1, 9.62], [10.54, 2.08, 3.5], [8.98, 8.27, 3.98], [0.1, 5.54, 7.97], [9.0, 3.0, 8.66], [1.99, 1.87, 7.28], [5.44, 5.73, 1.43], [2.42, 6.63, 7.54], [0.05, 5.17, 2.92], [1.02, 8.47, 4.64], [7.83, 1.52, 5.9], [5.56, 7.07, 6.43], [10.8, 5.59, 4.49], [2.78, 7.44, 2.18], [5.11, 0.93, 4.65], [10.2, 9.31, 9.73], [9.03, 8.07, 0.95], [8.47, 5.33, 6.72], [4.0, 5.16, 3.93], [1.83, 0.22, 4.93], [4.41, 4.21, 6.72], [9.0, 6.53, 9.47], [1.43, 2.85, 8.37], [5.23, 2.45, 4.32], [1.07, 0.74, 9.53], [8.07, 3.92, 1.18], [2.53, 4.29, 1.43], [4.31, 8.8, 8.58], [8.21, 10.97, 2.55], [4.42, 8.95, 0.66], [3.73, 9.12, 4.91], [6.78, 9.52, 5.98], [1.0, 6.86, 10.88], [6.02, 4.15, 6.78], [1.37, 5.8, 7.2], [1.94, 3.44, 4.71], [10.35, 1.35, 0.49], [7.88, 3.99, 4.25], [10.88, 10.21, 2.41], [6.88, 8.67, 9.41], [10.49, 4.42, 11.0], [8.51, 6.68, 1.5], [1.51, 9.44, 7.63], [7.25, 5.42, 4.18], [1.92, 7.89, 10.4], [7.94, 5.37, 9.8], [10.35, 0.03, 7.08], [3.05, 6.09, 4.75], [5.9, 7.66, 3.35], [10.01, 10.73, 5.49], [1.63, 3.29, 1.51]], "Si": [[1.6, 6.06, 1.6], [10.85, 8.36, 0.21], [6.79, 5.73, 6.01], [10.5, 7.5, 4.91], [7.17, 5.54, 0.59], [8.83, 3.74, 10.46], [0.03, 10.89, 10.74], [0.35, 2.78, 0.14], [5.22, 8.95, 10.11], [10.22, 0.93, 2.17], [9.51, 6.52, 7.62], [9.42, 4.4, 5.31], [2.55, 8.82, 0.87], [10.63, 9.33, 7.87], [0.41, 10.22, 4.21], [7.63, 4.36, 8.11], [3.63, 10.94, 4.58], [1.23, 0.25, 7.8], [9.6, 1.49, 4.94], [2.62, 7.77, 3.99], [2.07, 9.4, 5.89], [5.66, 5.78, 3.37], [2.58, 8.19, 8.62], [7.33, 3.02, 2.6], [9.21, 9.32, 2.44], [8.67, 9.23, 5.6], [1.26, 1.99, 5.61], [10.77, 3.65, 7.88], [9.17, 1.61, 7.35], [5.51, 8.39, 5.04], [3.87, 3.61, 4.92], [9.64, 5.08, 1.59], [4.36, 4.28, 2.1], [6.53, 0.22, 5.53], [5.92, 8.47, 7.76], [10.84, 5.83, 9.86], [4.73, 7.55, 1.78], [8.55, 8.3, 10.08], [7.77, 7.03, 3.26], [3.9, 6.11, 6.49], [3.32, 3.07, 7.93], [1.47, 5.19, 5.34], [6.76, 3.01, 5.44], [0.78, 3.37, 3.21]]}}, "density": {"method": "It's an input.", "g_per_cm3": 2.35}, "pressure": {"method": "The static pressure at that density, in r²SCAN+rVV10 by our DFT code.", "known_error": "It was within 1.5 GPa of VASP's in 19 films. It depends on the quench, and isn't a prediction of a deposited film's stress.", "gpa": -8.2}, "thermal_conductivity": {"method": "Calculated by the harmonic theory of Allen and Feldman, in r²SCAN+rVV10 without spin, by our plane-wave PAW DFT code. That relaxed the cell's atoms again at its volume, to 0.003 eV/Å, and found its force constants by perturbation theory, at 500 eV and the k-point (¼, ¼, ¼). They were interpolated to 4×4×4 wavevectors. The long-ranged forces of the Born charges are left out in this cell, where the filled and empty levels at that k-point, which may be a defect's, lie within 0.5 eV, and the levels there are smeared by 0.05 eV. A mode's diffusivity sums its couplings to the others by the heat flux, and we gave that sum's delta function a Gaussian's standard deviation of 1.7 meV, which is four spacings of the lower half of the modes. The modes have Bose–Einstein statistics, and the structure is frozen at every temperature. Anharmonicity, the long free paths of sound waves, any electrons' heat and a film's interfaces are left out.", "known_error": "It failed its check, and can read far too low. For 17 films of silicon nitride, silicon and carbon at room temperature, it gave a median 0.7 of the measured value, and 0.4 to 1.0 for eight in ten. It told them apart no better than one constant does. Hydrogenated silicon came out at a third of the measured value, and a bulk diamond-like carbon at under a tenth. Three carbon films read 0.8 to 1.5 at room temperature, and 0.4 to 0.9 at 100 K.", "cautions": ["Some of these results are doubtful; see the notes after them."], "at_300_k_w_per_m_k": 1.05, "along_x_y_and_z_at_300_k_w_per_m_k": [1.08, 1.03, 1.03], "by_temperature_w_per_m_k": {"100 K": 0.425, "150 K": 0.672, "200 K": 0.847, "250 K": 0.966, "300 K": 1.05, "400 K": 1.15, "500 K": 1.2, "600 K": 1.23}, "notes_on_the_results": {"cautions": ["In this cell, halving or doubling the Gaussian changes the value at 100 K by 20%."]}}, "notes_on_the_results": {"remarks": ["The cells that count have small voids, as 3% of their volume lies over 2.5 Å from any atom."]}, "run_times": ["r²SCAN+rVV10 relaxation, perturbation theory and Allen–Feldman sums in our DFT code (100 atoms): 919 s on 16 vCPUs (AMD EPYC)."]}